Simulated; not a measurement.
{"formula": "C24H14O", "space_group": "P2_1", "property": "band gap", "method": {"name": "HSE06, without phonons or spin–orbit coupling, but for the values that name the coupling", "program": "dft", "known_error": ""}, "notes": ["HSE06's band edges were sought on its k-mesh, at points where the ground state's bands lie at or near their edges, and where its own levels pointed to a narrower gap. So a place that symmetry doesn't fix is usually taken from those bands, and is only rough.", "Coordinates of k are in the reciprocal axes of the conventional cell."], "structure": {"cell": {"a": 11.006, "b": 4.86, "c": 13.529, "beta": 101.01}, "sites": [["C", "2a", 0.0031, 0.0021, 0.3024], ["C", "2a", 0.0199, 0.5, 0.1075], ["C", "2a", 0.0236, 0.164, 0.8228], ["C", "2a", 0.0591, 0.8578, 0.2317], ["C", "2a", 0.079, 0.192, 0.3622], ["C", "2a", 0.1245, 0.3953, 0.7105], ["C", "2a", 0.1416, 0.5358, 0.0911], ["C", "2a", 0.1394, 0.1916, 0.7856], ["C", "2a", 0.1802, 0.8958, 0.2161], ["C", "2a", 0.2017, 0.2387, 0.3465], ["C", "2a", 0.2203, 0.7311, 0.1428], ["C", "2a", 0.2208, 0.6828, 0.5923], ["C", "2a", 0.2261, 0.4668, 0.663], ["C", "2a", 0.2516, 0.0982, 0.2762], ["C", "2a", 0.254, 0.0496, 0.8165], ["C", "2a", 0.2715, 0.8504, 0.8936], ["C", "2a", 0.3188, 0.7414, 0.5457], ["C", "2a", 0.3393, 0.3164, 0.6892], ["C", "2a", 0.354, 0.1087, 0.7671], ["C", "2a", 0.3817, 0.7115, 0.9211], ["C", "2a", 0.4274, 0.5864, 0.5683], ["C", "2a", 0.4364, 0.3792, 0.6388], ["C", "2a", 0.4656, 0.9632, 0.7968], ["C", "2a", 0.4799, 0.7682, 0.872], ["H", "2a", 0.0349, 0.8411, 0.9356], ["H", "2a", 0.1063, 0.4537, 0.4704], ["H", "2a", 0.1389, 0.8099, 0.5763], ["H", "2a", 0.1731, 0.4043, 0.0362], ["H", "2a", 0.1969, 0.804, 0.9322], ["H", "2a", 0.2561, 0.3933, 0.3933], ["H", "2a", 0.313, 0.757, 0.1278], ["H", "2a", 0.3109, 0.9094, 0.4921], ["H", "2a", 0.3456, 0.1403, 0.2671], ["H", "2a", 0.3927, 0.5576, 0.9801], ["H", "2a", 0.4331, 0.1588, 0.1065], ["H", "2a", 0.4572, 0.5038, 0.2399], ["H", "2a", 0.5048, 0.6304, 0.5318], ["H", "2a", 0.4781, 0.7633, 0.3442], ["O", "2a", 0.0406, 0.3349, 0.4358]], "relaxed_in": "r²SCAN+rVV10", "starting_structure": "a measured one from the Crystallography Open Database"}, "values": {"band_gap_eV": 2.65, "gap_type": "indirect", "valence_top_at": "near k = (0, 0.17, 0.5)", "conduction_bottom_at": "zone-boundary point k = (0.5, 0, −0.5)", "least_direct_gap_eV": 2.68, "least_direct_gap_at": "near k = (0.17, 0, 0.33)", "band_gap_with_spin_orbit_eV": 2.65}, "ground_state": {"method": "r²SCAN+rVV10", "program": "dft", "energy_above_hull_meV_per_atom": 167, "band_gap_eV": 2.1, "magnetic_order": "none"}, "notes_on_the_results": {"notes": ["Spin–orbit coupling doesn't change the gap in r²SCAN on this structure, and so is taken not to change HSE06's."]}, "run_times": {"this_property": ["HSE06 single point with band energies (78 atoms, 18 k-points, bands at 8 k-points): 94 s on 32 vCPUs (Intel Xeon).", "r²SCAN single point, 2 runs (78 atoms): 11 s (16 k-points) and 53 s (60 k-points) on 16 vCPUs (Intel Xeon).", "r²SCAN single point with band energies, 2 runs (78 atoms, 16 k-points, bands at 45 k-points): 36 to 70 s each on 16 vCPUs (Intel Xeon).", "r²SCAN+SOC single point with band energies (78 atoms, 16 k-points, with a search for the band edges over many further k-points): 5.4 min on 16 vCPUs (Intel Xeon).", "Together these used 3.0 vCPU-hours.", "Of these, the runs added for a study of the band edges with spin–orbit coupling (methods run: r²SCAN, r²SCAN+SOC) used 2.2 vCPU-hours.", "A calculation may also rest on runs that weren't added for it."]}}